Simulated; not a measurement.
{"formula": "TlNiCoCl6", "space_group": "P312", "property": "effective masses", "method": {"name": "r²SCAN+U+rVV10 without spin–orbit coupling or phonons, as the bare bands' conductivity masses, averaged over each edge's carriers at 300 K", "program": "The DFT code and BoltzTraP2 26.3.1"}, "notes": ["A carrier's mass is the harmonic mean over directions.", "The distance to the next band is the least at one k-point, among the states within 0.1 eV of the edge.", "A density-of-states mass is that of one band with both spins which would hold as many carriers.", "Spin–orbit coupling on its heavy atoms can change the masses markedly.", "The moments are held in their order, which a real crystal may have lost at 300 K. Another order, even of nearly the same energy, can halve or double a heavy mass.", "These masses can depend strongly on the U, and with the same U two codes differed by a quarter in one of our tests. Real carriers in such a crystal may hop as small polarons, which are left out.", "Coordinates of k are in the reciprocal axes of the conventional cell.", "The remaining notes are on the crystal's structure and ground state.", "In our tests on five chlorides and bromides, the gap in r²SCAN with a U was up to 1.5 eV too narrow.", "r²SCAN+U+rVV10 can choose the wrong magnetic order, or give one to a crystal that really has none."], "caution": "Some of these results are doubtful; see the notes after them.", "structure": {"cell": {"a": 6.048, "c": 7.046}, "sites": [["Tl", "1a", 0, 0, 0], ["Ni", "1d", "1/3", "2/3", 0.5], ["Co", "1f", "2/3", "1/3", 0.5], ["Cl", "6l", 0.3722, 0.015, 0.6866]], "relaxed_in": "r²SCAN+U+rVV10 (U = 2.4 eV on Ni and 2.3 eV on Co)", "starting_structure": "a calculated one from the Alexandria database"}, "values": {"electron_mass_mₑ": 4.6, "electron_masses_by_direction_mₑ": {"in the ab plane": 5.6, "along c": 3.3}, "electron_density_of_states_mass_mₑ": 6.1, "effective_density_of_conduction_states_at_300_K_per_cm3": 3.8e+20, "conduction_bottom_at": "near k = (0.66, −0.32, 0.39)", "distance_to_the_next_conduction_band_of_its_spin_eV": 0.02, "distance_to_the_conduction_bottom_of_the_other_spin_eV": 0.0, "hole_mass_mₑ": 1.2, "hole_masses_by_direction_mₑ": {"in the ab plane": 1.5, "along c": 0.81}, "hole_density_of_states_mass_mₑ": 1.1, "effective_density_of_valence_states_at_300_K_per_cm3": 3.1e+19, "valence_top_at": "near k = (0.67, −0.33, 0.17)", "distance_to_the_next_valence_band_of_its_spin_eV": 0.47, "distance_to_the_valence_top_of_the_other_spin_eV": 0.16}, "ground_state": {"method": "r²SCAN+U+rVV10", "program": "dft", "energy_above_hull_meV_per_atom": 137, "magnetic_order": "ferromagnetic", "kind_of_order_is_decided_in_this_method": false}, "notes_on_the_results": {"notes": ["The remaining notes are on the crystal's structure and ground state.", "The magnetic order is undecided, since the lowest states are too close to rank with confidence."], "on_the_method": {"known_error": "We have no test on magnets or on bands as narrow as its electrons', whose masses depend strongly on the functional and the U, and whose real carriers often hop as small polarons."}}, "run_times": {"this_property": ["r²SCAN+U+rVV10 single point with band energies, 6 runs (9 atoms, 192 k-points, spin-polarised): from 14 s (bands at 52 k-points) to 75 s (bands at 320 k-points) on 16 vCPUs, summing to 4.2 min.", "BoltzTraP2, band interpolation and Boltzmann transport (9 atoms, 8 bands, 427 irreducible k-points): 6 s on 4 vCPUs (AMD EPYC).", "Together these used 67 vCPU-minutes."]}}